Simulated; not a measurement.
{"formula": "BaMgO2", "space_group": "P4/nmm", "property": "point defect", "of": {"defect": "interstitial Mg"}, "method": {"name": "r²SCAN supercell at one k-point, searched from several starting structures in PBEsol, corrected for its size, and set against HSE06's band edges", "program": "VASP 6.6.1, with our DFT code for the band edges and the permittivity, and pydefect 0.10.1 for the correction"}, "notes": ["Charges from +2 to 0 were calculated, in a supercell of 64 atoms whose images lie 11.1 Å apart. There, at one mean-value k-point, away from Γ, VASP relaxed six defect structures with PBEsol, and then, with r²SCAN, the best at each charge that the defect held. A relaxation stops, often at its first step in the second functional, once it is predicted to gain under 4 meV more in the first or 8 meV in the second, and that gain is counted. One that runs out of steps may have up to 50 meV left. The size correction (after Kumagai and Oba) uses a static permittivity of 19.3 to 19.4 by axis.", "Only its likeliest places were calculated, so a lower one may have been missed. Only the nearest neighbours are listed, so longer bonds may be left out. HSE06 often makes so wide a gap too narrow, by a few tenths of an eV or, in the widest, by over 2 eV, so levels may lie further from one edge or both than is given, and one just inside the true gap may be missed. The edges' error also passes into the formation energies of charged states, and of those with a shallow or localised carrier.", "The remaining notes are on the crystal's structure and ground state.", "The gap in r²SCAN is typically 20 to 30% too narrow, by our tests."], "caution": "Some of these results are doubtful; see the notes after them.", "values": {"host_band_gap_eV": 4.19, "stable_charges": [2, 1, 0], "further_charges_may_be_stable": true, "transition_levels": [{"charges": "+2/+1", "above_valence_band_eV": 4.12, "below_conduction_band_eV": 0.07, "kind": "shallow donor"}, {"charges": "+1/0", "above_valence_band_eV": 4.17, "below_conduction_band_eV": 0.02, "kind": "shallow donor"}], "formation_energy_with_fermi_level_at_valence_band_top_eV": {"+2": -3.98, "+1": 0.14, "0": 4.31}, "formation_energy_with_fermi_level_in_mid_gap_eV": 0.21, "growth_for_these_energies": {"favours_the_defect": "most", "chemical_potentials_from_elements_at_0_K_eV": {"Mg": -0.49}, "in_equilibrium_with": ["the phases into which the crystal would decompose, in its place", "solid BaO from the Materials Project", "solid MgO from the Materials Project", "solid Ba₂O from our own calculations"]}, "opposite_growth": {"chemical_potentials_from_elements_at_0_K_eV": {"Mg": -4.85}, "in_equilibrium_with": ["the phases into which the crystal would decompose, in its place", "O₂ gas at 1000 K and 1 bar", "solid MgO from the Materials Project"], "adds_to_formation_energy_eV": 4.36}}, "structure": {"origin_choice": 2, "cell": {"a": 3.935, "c": 7.799}, "sites": [["Ba", "2c", 0.25, 0.25, 0.3227], ["Mg", "2c", 0.25, 0.25, 0.921], ["O", "2a", 0.75, 0.25, 0], ["O", "2c", 0.25, 0.25, 0.6609]], "relaxed_in": "r²SCAN", "starting_structure": "a calculated one from the Alexandria database"}, "ground_state": {"method": "r²SCAN", "program": "our DFT code", "energy_above_hull_meV_per_atom": 35, "magnetic_order": "none"}, "notes_on_the_results": {"notes": ["Aligned by the mean electrostatic potential, HSE06's valence-band top lies 0.80 eV below r²SCAN's, and its conduction-band bottom 0.25 eV above r²SCAN's, whose gap is 3.14 eV with the supercell's settings. Unless it is said below, a deep level stays put while those edges move, so its depth changes by that edge's shift.", "The level (+2/+1) is shallow: no deeper state of its electron was found by a search that began in PBEsol, and a hydrogen-like model with a calculated band mass of 0.49 free-electron masses binds it by roughly 0.071 eV. The level (+1/0) is shallow: no deeper state of its electron was found by a search that began in PBEsol, and a hydrogen-like model with a calculated band mass of 0.49 free-electron masses binds it by roughly 0.018 eV.", "At a charge of +2, it has 4 O at 1.99 Å.", "These energies put the crystal 35 meV per atom above its competing phases of other formulas, so it is taken as level with them, which narrows the chemical potentials' range or fixes them. From its element at 0 K, whatever else that would form, it costs 0.49 eV less.", "No run was made at a negative charge, since the search stops where PBEsol shows no level of the defect's own for more electrons, so such a state isn't ruled out.", "O₂ is taken as no richer than at 1000 K and 1 bar, and all else is at 0 K. With the Fermi level less than 1.99 eV above the valence-band top its energy is below zero, so it would form until it had pushed the Fermi level back."], "on_the_method": {"known_error": "This sort of defect wasn't checked systematically, but donors' levels deeper than 0.1 eV were 0.4 eV from measured ones on average, and anion vacancies' 0.6 eV; formation energies were 0.5 eV off for Schottky and Frenkel pairs, nearly all in halides, and a like calculation of neutral oxygen vacancies was 0.8 eV off."}}, "run_times": {"this_property": ["Our DFT code, r²SCAN single point (8 atoms, 64 k-points): 3 s on 4 vCPUs (AMD EPYC).", "Our DFT code, HSE06 single point with band energies (8 atoms, 75 k-points, bands at 3 k-points): 34 s on 16 vCPUs (Intel Xeon).", "Our DFT code, r²SCAN single point with band energies (8 atoms, 144 k-points, bands at 4 k-points): 4 s on 4 vCPUs (AMD EPYC).", "Our DFT code, r²SCAN DFPT Γ-point phonons, permittivity and Born charges with their ground state (8 atoms, 64 k-points, further k-points of its own for the field's response): 36 s on 4 vCPUs (AMD EPYC).", "pydefect, finite-size charge corrections, 6 runs: 2 s each on 4 vCPUs, summing to 12 s.", "Its runs, timed or not, include those on the perfect crystal, and any on an element, but not those behind its hull of competing phases."]}}